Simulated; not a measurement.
{"step": "CH3NCH* → CH2NCH* + H*", "face": "θ-CuAl₂(001)", "about": "Part of a network of reactions for the thermal atomic layer deposition of CuAl2 on itself. The slab was cut from the crystal at rev-vdW-DF2's lattice (a = 6.044, c = 4.870 Å), and is 7.1 Å thick, with its lowest 55% of atoms held and Al outermost. In rev-vdW-DF2 it had the lowest surface energy of 29 endings of 9 low-index faces that aren't polar, each in its smallest cell, at chemical potentials midway between those of the film's equilibria with its two neighbouring solids. In rev-vdW-DF2's tests of this slab with Cl, CO and an adatom, a finer k-mesh than the energies' moved an energy of adsorption by up to 0.07 eV (5.8%), a wider cell (where the site was the same) by 0.02 eV (1.8%), and more held layers by 0.10 eV (8.0%), where the percentages are of those energies' mean size. The film is taken to be this form of the crystal, though it may grow in another, or be amorphous.", "method": "Plane-wave PAW DFT in our DFT code. rev-vdW-DF2 made the structures and vibrations, from starts that learned potentials proposed, and r²SCAN+rVV10, optB88-vdW and RPBE are single points on those structures. optB88-vdW is close kin to rev-vdW-DF2, so their agreement shows little, and RPBE has no dispersion, so it binds large fragments too weakly. A star marks what is adsorbed. Each fragment is alone in its cell on a clean face, where a film that grows is crowded and rough. Energies are electronic, with no zero-point energy unless they say so. The slab is Al64Cu24, with its lowest 48 atoms held, in a cell of 1.46 nm² by 25 Å, with a dipole correction. Its k-mesh is 3×3 for structures and 3×3 for energies, which are extrapolated from a Gaussian smearing of 0.2 eV. Each energy had a search for lower electronic states. rev-vdW-DF2's also tested for a magnet, and the other methods have spin only where it found one. Wavenumbers are with the slab held still, so by the reduced mass the stretch of a bond to one of its atoms is too low, by up to about half where that atom is much the lighter. Reactants and products are each at their lowest found, and apart, from runs that aren't among those timed here. Atoms count as bonded within 1.22 times the sum of their covalent radii plus 0.1 Å, and hollows of different stacking aren't told apart.", "search": "The learned potential PET-MAD began 18 scans and 40 guesses with the bonds half made, and refined the lowest, which it also tried at 24 other places. Another learned potential climbed from 32 copies of the lowest tops. DFT tried 3 of the lowest paths, and a lower one may exist. Moves between sites and conformers are taken to be faster than the step. One calculator jumped between all these structures, which is the likely cause of any warning on its trajectory's energy.", "known_errors": ["Against 15 barriers of small molecules on Ru, Rh, Ir and NiAl, derived from measurements (three are those of functionals that match molecular beams, one of them RPBE), the mean absolute error was 0.41 eV (46% of the mean size) in rev-vdW-DF2, 0.50 (55%) in r²SCAN+rVV10, 0.35 (39%) in optB88-vdW and 0.16 (18%) in RPBE. On average rev-vdW-DF2 put the 7 from the gas 0.56 eV (77%) too low, the 5 splittings on the surface 0.29 eV (31%) too low and the 3 recombinations 0.28 eV (22%) too high. In rev-vdW-DF2, 29 differences between them of over 0.2 eV (0.87 on average) were 58% off, and 86% had the right sign. So rev-vdW-DF2 missed our pass mark (0.2 eV and 25%, with differences under 50% off and 85% right in sign). RPBE met it. Trends between faces are barely tested. No measured case had a halogen, a precursor or a large ligand, or was on Mo or a silicide.", "A random 162 steps were searched again on PET-MAD alone, about three times as hard and from another seed. In rev-vdW-DF2 its top was over 0.1 eV lower (about 14% of a typical barrier) in 24, and that much higher in 11. Only 10 of the lower ones were converged saddles that lead to the products, and those were at most 0.5 eV lower.", "As a test of the program alone, VASP made r²SCAN+rVV10 single points on the same structures for 1099 steps of smaller fragments without spin. Its barriers differed from our DFT code's by a mean 0.004 eV (0.6% of their mean size), and by at most 0.03."], "outcome": "The top is a saddle that was converged on DFT's forces, with a negative curvature along its mode. DFT relaxations from its two sides gave the structures before and after it. Those could stop at 0.05 eV/Å, so either may be a shelf and no true minimum.", "top_above_the_reactants_eV": {"rev-vdW-DF2": 0.9, "r²SCAN+rVV10": 0.96, "optB88-vdW": 0.86, "RPBE": 0.96, "range": "0.10 eV, 11% of their mean size (0.10 eV without RPBE)"}, "reaction_energy_eV": {"rev-vdW-DF2": 0.41, "r²SCAN+rVV10": 0.41, "optB88-vdW": 0.37, "RPBE": 0.39, "range": "0.04 eV, 10% of their mean size (0.04 eV without RPBE)", "signs": "agree"}, "rates": {"about": "By transition-state theory, at kT/h over the highest in free energy of the top and the two sides, with no tunnelling, diffusion or count of equivalent paths. Where two fragments meet, a constant is per site, and is to be multiplied by both coverages. The adsorbate's atoms vibrate harmonically on a rigid slab, with imaginary modes and those under 50 cm⁻¹ raised to that, which understates the entropy of what is loosely bound.", "°C": [200, 300, 400], "forward": {"rev-vdW-DF2_zero_point_change_to_the_top_eV": -0.14, "rev-vdW-DF2_prefactor_over_the_top_at_300_°C_per_s": "1.2e+12", "log10_rate_constant_per_s": {"rev-vdW-DF2": [4.0, 5.4, 6.4], "r²SCAN+rVV10": [3.3, 4.9, 6.0], "optB88-vdW": [4.4, 5.8, 6.7], "RPBE": [3.3, 4.8, 5.9], "range": [1.1, 1.0, 0.8], "range_without_RPBE": [1.1, 0.9, 0.7]}}, "backward": {"rev-vdW-DF2_zero_point_change_to_the_top_eV": -0.02, "rev-vdW-DF2_prefactor_over_the_top_at_300_°C_per_s": "2.1e+12", "log10_rate_constant_per_s": {"rev-vdW-DF2": [7.4, 8.2, 8.8], "r²SCAN+rVV10": [6.7, 7.7, 8.4], "optB88-vdW": [7.4, 8.2, 8.9], "RPBE": [6.4, 7.4, 8.2], "range": [1.0, 0.8, 0.7], "range_without_RPBE": [0.7, 0.5, 0.5]}}}, "in_rev-vdW-DF2": {"apart": {"CH3NCH*": "C to 2 Al; N to 1 Al", "CH2NCH*": "C to 2 Al; N to 1 Al", "H*": "H to 1 Al"}, "along_the_path": {"before": {"eV_against_the_top_on_the_structures_mesh": -0.64, "parting_C4–H7_Å": 1.11, "bonded": "C to 2 Al; N to 1 Al"}, "top": {"eV_against_the_top_on_the_structures_mesh": 0.0, "parting_C4–H7_Å": 1.8, "bonded": "C to 2 Al; N to 1 Al; H to 1 Al"}, "after": {"eV_against_the_top_on_the_structures_mesh": -0.15, "parting_C4–H7_Å": 3.0, "bonded": "C to 2 Al; N to 1 Al; H to 1 Al"}}, "at_the_top": {"bonds_to_the_slab_Å": {"C1–Al(s)": [2.05, 2.07], "N3–Al(s)": [1.92], "H7–Al(s)": [1.7]}, "own_bonds_Å": {"C1–H2": 1.11, "C1–N3": 1.44, "N3–C4": 1.32, "C4–H5": 1.09, "C4–H6": 1.09}, "bader_charge_e": -2.19, "bader_charges_e": {"C1": -0.86, "H2": 0.01, "N3": -1.43, "C4": 0.56, "H5": 0.05, "H6": 0.05, "H7": -0.57}, "work_function_eV": {"clean": 4.06, "with_it": 3.84}, "largest_move_of_a_slab_atom_Å": 0.73, "wavenumbers_cm-1": "379i 195 224 274 377 392 506 570 620 726 800 900 951 1135 1236 1294 1416 1511 2898 3006 3113", "structure_Å": "C1 0.00 0.00 1.53; H2 0.37 -0.53 2.43; N3 -0.29 1.38 1.82; C4 0.37 2.05 2.73; H5 0.12 3.10 2.90; H6 0.93 1.52 3.51; H7 1.92 2.44 1.89; Al(s) 1.42 -0.21 0.03; Al(s) -1.34 -0.99 0.33; Al(s) -0.99 2.20 0.23; Al(s) 2.46 2.81 0.32"}}, "run_times": ["a search for a fragment's poses with the learned potential PET-MAD (95 atoms): 301 s on 16 vCPUs (AMD EPYC).", "a search for a step's saddles with the learned potential PET-MAD (95 atoms): 1,591 s on 16 vCPUs (Intel Xeon).", "rev-vdW-DF2 search for a saddle and its ends in our DFT code, with the learned potential PET-MAD choosing the steps (95 atoms): 797 s on 16 vCPUs (AMD EPYC).", "rev-vdW-DF2 relaxation of a slab in our DFT code (88 atoms): 45 s on 16 vCPUs (AMD EPYC).", "rev-vdW-DF2 single point on a slab in our DFT code, with a search for lower electronic states, 3 runs (88 to 95 atoms): 29 to 331 s each on 16 vCPUs (AMD EPYC, Intel Xeon).", "r²SCAN+rVV10 single point on a slab in our DFT code, with a search for lower electronic states, 2 runs (88 to 95 atoms): 112 to 147 s each on 16 vCPUs (AMD EPYC).", "optB88-vdW single point on a slab in our DFT code, with a search for lower electronic states, 2 runs (88 to 95 atoms): 32 to 49 s each on 16 vCPUs (AMD EPYC).", "RPBE single point on a slab in our DFT code, with a search for lower electronic states, 2 runs (88 to 95 atoms): 34 to 48 s each on 16 vCPUs (AMD EPYC).", "searches for saddles and their ends with a learned potential, and not DFT (95 atoms): 21 s on one shared H100.", "rev-vdW-DF2 force constants of an adsorbate by finite differences in our DFT code, 2 runs (95 atoms): 647 to 989 s each on 16 vCPUs (AMD EPYC, Intel Xeon)."]}